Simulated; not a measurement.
{"fragment": "H2O", "formula": "H2O", "covered_by": "hfac*, 3 in the cell, or 1.9 a nm²", "abbreviations": {"hfac": "hexafluoroacetylacetonate, C5HO2F6"}, "face": "Ir(111)", "about": "Part of a network of reactions for the thermal atomic layer deposition of Ir on itself. The slab was cut from the crystal at rev-vdW-DF2's lattice (a = 3.859 Å), and is 11.1 Å thick, with its lowest 67% of atoms held. In rev-vdW-DF2's tests of this slab with Cl, CO and an adatom, a finer k-mesh than the energies' moved an energy of adsorption by up to 0.02 eV (1.0%), a wider cell (where the site was the same) by 0.05 eV (2.3%), and more held layers by 0.06 eV (2.9%), where the percentages are of those energies' mean size.", "method": "Plane-wave PAW DFT in our DFT code. rev-vdW-DF2 made the structures and vibrations, from starts that learned potentials proposed, and r²SCAN+rVV10, optB88-vdW and RPBE are single points on those structures. optB88-vdW is close kin to rev-vdW-DF2, so their agreement shows little. RPBE has no dispersion, so it binds large fragments too weakly, to the slab and to each other. A star marks what is adsorbed. Energies are electronic, with no zero-point energy unless they say so. PET-MAD ran with D3 dispersion. The slab is Ir150, with its lowest 100 atoms held, in a cell of 1.61 nm² by 30 Å, with a dipole correction. Its k-mesh is 2×2 shifted for structures and 3×3 shifted for energies, which are extrapolated from a Gaussian smearing of 0.2 eV. Each energy had a search for lower electronic states. rev-vdW-DF2's also tested for a magnet, and the other methods have spin only where it found one. In a bond or a structure the slab's atoms are marked (s) and the layer's (l), and z is from the slab's highest atom under the layer alone. Atoms count as bonded within 1.22 times the sum of their covalent radii plus 0.1 Å, and hollows of different stacking aren't told apart. Wavenumbers are with the slab held still, so by the reduced mass the stretch of a bond to one of its atoms is too low, by up to about half where that atom is much the lighter. The layer is held still too, so the stretch of a heavy atom's bond to one of its light atoms can be several times too low. The layer's copies are spectators, and whatever the equation names is added to them. Every structure has that same count, which stay whole on the slab but are arranged anew, and its energy is taken against the layer alone, as its own search arranged it, which needn't be the lowest way. What is added can squeeze the spectators into the rest of a small cell, which can cost more than on a wide face at this coverage. Only a metal atom that is added, bare or in a complex, may bond to spectators, and not if one of its ligands is their like. Any other bond to one counts as another species, and so as another step. Whether such a layer would form, or last at a process's temperature, isn't tested here.", "the_layer_alone_in_rev-vdW-DF2": {"copies_by_their_bonds": {"C to 1 Ir (×2); O to 1 Ir (×2)": 3}}, "known_errors": ["Against 9 binding energies of H, O and small molecules on Ru, Rh and Ir, derived from measurements, the mean absolute error was 0.33 eV (29% of the mean size) in rev-vdW-DF2, 0.49 (43%) in r²SCAN+rVV10, 0.33 (29%) in optB88-vdW and 0.29 (25%) in RPBE. In rev-vdW-DF2, all of them were too strong. RPBE's error is mostly that of NH₃ and two alkanes, which it binds too weakly or not at all. In rev-vdW-DF2, 7 differences between them of over 0.2 eV (0.61 on average) were 25% off, and 100% had the right sign. So rev-vdW-DF2 missed our pass mark (0.2 eV and 25%, with differences under 50% off and 85% right in sign). Trends between faces are barely tested. No measured case had a halogen, a precursor or a large ligand, or was on Mo or a compound.", "That check is of clean faces. Among spectators only two values were checked, water's binding among O on Ru and CO's barrier to burning among O on Rh (with 0.44 of a layer, against the measured 0.5), and the mean absolute error was 0.18 eV (20% of the mean size) in rev-vdW-DF2, 0.33 (37%) in r²SCAN+rVV10, 0.18 (21%) in optB88-vdW and 0.27 (30%) in RPBE. These are too few for a pass.", "A lower arrangement may exist. A fragment that is no step's reactant has seldom had such a start.", "Of 161 random states and tops on covered faces, a search twice as long from another seed found one lower by over 0.1 eV for 29 (18%), by 1.12 eV at most, and only a higher one for 25. It found one for 1 of the 2 that had none.", "In 14 random cases with no spin in the narrower cells, VASP's r²SCAN+rVV10 gave the saddles' heights over their two ends within 0.008 eV of this program's on average (1.0% of their mean size), and 0.04 eV at worst."], "search": "The learned potential PET-MAD relaxed 69 starts, and then 48 changes to the lowest. Another learned potential relaxed the lowest again. DFT relaxed 4 of the proposed structures.", "reaction": "H2O(g) → H2O*", "its_energy_eV": {"covered": {"rev-vdW-DF2": -0.86, "r²SCAN+rVV10": -1.19, "optB88-vdW": -0.86, "RPBE": 0.11, "range": "1.30 eV, 172% of their mean size (0.33 eV without RPBE)", "signs": "differ, but only by RPBE's"}, "clean": {"rev-vdW-DF2": -0.53, "r²SCAN+rVV10": -0.7, "optB88-vdW": -0.52, "RPBE": -0.08}}, "rise_from_the_clean_face_eV": {"rev-vdW-DF2": -0.33, "r²SCAN+rVV10": -0.49, "optB88-vdW": -0.34, "RPBE": 0.2, "range": "0.69 eV, 203% of their mean size (0.16 eV without RPBE)", "signs": "differ, but only by RPBE's"}, "in_rev-vdW-DF2": {"bonded": "O to 1 Ir", "bonded_on_the_clean_face": "O to 1 Ir", "bonds_to_the_slab_Å": {"O1–Ir(s)": [2.19]}, "own_bonds_Å": {"O1–H2": 1.0, "O1–H3": 0.99}, "bader_charge_e": 0.16, "bader_charges_e": {"O1": -1.07, "H2": 0.62, "H3": 0.6}, "work_function_eV": {"the_layer_alone": 6.14, "with_it": 6.06}, "wavenumbers_cm-1": "156 218 320 357 817 911 1575 3191 3447", "to_the_nearest_spectators_Å": ["H2–O(l) 1.79", "H3–O(l) 2.10", "O1–H(l) 2.38"], "structure_Å": "O1 0.00 0.00 2.11; H2 -0.01 -0.98 2.30; H3 -0.92 0.30 2.33; Ir(s) 0.22 0.16 -0.07; O(l) -0.76 -2.57 1.94; O(l) -2.95 0.02 1.85; H(l) 1.08 2.07 2.59"}, "notes": ["Some of the clean face's values are from a cell of another width."], "run_times": ["a search for a fragment's layers with the learned potential PET-MAD (234 atoms): 5,997 s on 16 vCPUs (AMD EPYC).", "anneals by molecular dynamics, and relaxations with a learned potential, and not DFT (192 atoms): 169 s on one shared H100.", "relaxations with a learned potential, and not DFT, 2 runs (192 to 195 atoms): 2 to 3 s each on one shared H100.", "rev-vdW-DF2 relaxation of a slab in our DFT code, 9 runs (192 to 195 atoms): 295 to 808 s each on 16 vCPUs (AMD EPYC, Intel Xeon).", "a run of our DFT code that needed more memory, 3 runs (192 to 195 atoms): 425 to 657 s each on 16 vCPUs (AMD EPYC, Intel Xeon).", "a run of our DFT code that needed more memory (192 atoms): 1,212 s on 32 vCPUs (AMD EPYC).", "rev-vdW-DF2 single point on a slab in our DFT code, with a search for lower electronic states (192 atoms): 1,584 s on 60 vCPUs (Intel Xeon).", "a search for a fragment's poses with the learned potential PET-MAD (153 atoms): 241 s on 16 vCPUs (AMD EPYC).", "a search for a fragment's poses among spectators with the learned potential PET-MAD (195 atoms): 929 s on 16 vCPUs (Intel Xeon).", "rev-vdW-DF2 single point on a slab in our DFT code, with a search for lower electronic states, 2 runs (192 to 195 atoms): 751 to 1,171 s each on 32 vCPUs (AMD EPYC).", "r²SCAN+rVV10 single point on a slab in our DFT code, with a search for lower electronic states, 2 runs (192 to 195 atoms): 856 to 1,039 s each on 16 vCPUs (AMD EPYC).", "optB88-vdW single point on a slab in our DFT code, with a search for lower electronic states, 2 runs (192 to 195 atoms): 357 to 734 s each on 16 vCPUs (AMD EPYC, Intel Xeon).", "RPBE single point on a slab in our DFT code, with a search for lower electronic states, 2 runs (192 to 195 atoms): 223 to 304 s each on 16 vCPUs (AMD EPYC).", "rev-vdW-DF2 single point on a slab in our DFT code, with a search for lower electronic states (192 atoms): 203 s on 16 vCPUs (AMD EPYC).", "rev-vdW-DF2 force constants of an adsorbate by finite differences in our DFT code (195 atoms): 1,142 s on 16 vCPUs (AMD EPYC)."]}